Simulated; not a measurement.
{"formula": "ZrTc2", "space_group": "P6_3/mmc", "property": "electron–phonon coupling and superconductivity", "method": {"name": "Harmonic phonons and their coupling to the electrons by linear response in r²SCAN, without spin–orbit coupling, and then the isotropic Eliashberg equations, with an assumed μ* of 0.13, the conventional value (arXiv:cond-mat/9604124), which we take at the phonons' root mean square energy", "program": "dft", "known_error": "In our tests on 39 superconductors it gave 0.3 to 5.5 times the measured transition temperature, and typically 1.3 times, on 20 its λ was typically 1.5 times the value inferred from experiment, and a few metals that hardly superconduct, or don't, got transitions of up to 12 K."}, "notes": ["The mesh of phonons stands for a supercell 16 Å wide. The electrons' smearing of 0.4 eV, with which the phonons were calculated, can hide a weak charge-density wave. For the sums over the Fermi surface, the phonons and their coupling were interpolated onto a much denser mesh.", "Our own script gets the gap at 0 K, which is Δ and not 2Δ, from the isotropic transition by Mitrović's fit, the coherence length from that gap, and the penetration depth from λ and the plasma energy, as means over directions for a crystal without defects."], "caution": "Some of these results are doubtful; see the notes after them.", "values": {"electron_phonon_coupling_lambda": 1.19, "lambda_by_the_element_that_moves": {"Zr": 0.38, "Tc": 0.81}, "three_lowest_branches_share_of_lambda_percent": 20, "most_strongly_coupled_share_of_the_zone_that_gives_half_of_lambda_percent": 47, "superconducting_temperature_K": 13, "superconducting_temperature_at_other_mu_star_K": {"0.10": 15, "0.16": 11}, "superconducting_temperature_anisotropic_K": 13, "superconducting_temperature_by_mcmillans_formula_K": 13, "superconducting_temperature_by_allen_and_dynes_formula_K": 14, "superconducting_gap_meV": 2.3, "gap_spread_percent": 25, "london_penetration_depth_nm": 74, "coherence_length_nm": 14, "sommerfeld_coefficient_with_phonon_enhancement_mJ_per_K2_per_mol_of_formula_units": 13, "states_of_both_spins_at_fermi_level_per_eV_per_atom": 0.86, "plasma_energy_eV": 4.0, "root_mean_square_fermi_speed_1e6_m_per_s": 0.34, "coupling_weighted_logarithmic_mean_phonon_energy_meV": 14, "coupling_weighted_root_mean_square_phonon_energy_meV": 16, "lambda_times_mean_square_phonon_energy_meV2": 320, "phonon_energy_below_which_half_of_lambda_lies_meV": 15, "highest_phonon_energy_meV": 35}, "measured": ["Measured: superconducting temperature 7.6 K (C14)."], "structure": {"cell": {"a": 5.2, "c": 8.713}, "sites": [["Zr", "4f", "1/3", "2/3", 0.0622], ["Tc", "2a", 0, 0, 0], ["Tc", "6h", 0.8283, 0.6566, 0.25]], "relaxed_in": "r²SCAN", "starting_structure": "a calculated one from the Materials Project"}, "ground_state": {"method": "r²SCAN", "program": "dft", "energy_above_hull_meV_per_atom": 0, "magnetic_order": "none"}, "notes_on_the_results": {"notes": ["The anisotropic transition temperature is from equations that let the gap vary over the Fermi surface, and follow the density of states away from the Fermi level. At a quarter of that temperature, the middle 90% of the states at the Fermi level have gaps of 1.94 to 2.49 meV, a spread of 25% of their mean.", "With an eighth of the points on the mesh for the Fermi surface, λ comes out within 1%, and the transition within 0.1 K. The full mesh's density of states is within 3% of the converged one. The phonons' own mesh wasn't refined. At q = (0.5, 0, 0) and q = (0.5, 0, 0.5) in the reciprocal axes of the cell that is given, where a distortion would double the primitive cell, the phonons are merely interpolated, so an instability there could be missed."]}, "run_times": {"this_property": ["r²SCAN single point, 2 runs (12 atoms): 9 s (75 k-points) and 34 s (600 k-points) on 4 vCPUs (Intel Xeon).", "r²SCAN relaxation (12 atoms, 245 k-points, 2 steps): 5 s on 16 vCPUs (AMD EPYC).", "r²SCAN DFPT electron–phonon coupling with its ground state, Boltzmann resistivity and Eliashberg equations (12 atoms, 144 k-points, 18-point q-mesh, 3,888-point fine k- and q-mesh): 16 min on 60 vCPUs (AMD EPYC).", "Together these used 16 vCPU-hours."]}}